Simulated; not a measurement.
{"formula": "Cs2RuO3", "space_group": "P-62c", "property": "effective masses", "method": {"name": "r²SCAN+rVV10 without spin–orbit coupling or phonons, as the bare bands' conductivity masses, averaged over each edge's carriers at 300 K", "program": "The DFT code and BoltzTraP2 26.3.1"}, "notes": ["A carrier's mass is the harmonic mean over directions.", "The distance to the next band is the least at one k-point, among the states within 0.1 eV of the edge.", "The moments are held in their order, which a real crystal may have lost at 300 K. Another order, even of nearly the same energy, can halve or double a heavy mass.", "Values are capped at 50 mₑ. A heavier mass is only rough, and the interpolation's noise can make it far too light.", "Coordinates of k are in the reciprocal axes of the conventional cell.", "The remaining notes are on the crystal's structure and ground state.", "Without a U, the gap in r²SCAN+rVV10 of a compound with moments on an open d shell can be several times too narrow.", "r²SCAN+rVV10 can choose the wrong magnetic order, or give one to a crystal that really has none."], "caution": "Some of these results are doubtful; see the notes after them.", "structure": {"cell": {"a": 6.787, "c": 8.014}, "sites": [["Cs", "2a", 0, 0, 0], ["Cs", "2c", "1/3", "2/3", 0.25], ["Ru", "2d", "2/3", "1/3", 0.25], ["O", "6h", 0.3719, 0.1347, 0.25]], "relaxed_in": "r²SCAN+rVV10", "starting_structure": "a calculated one, made by putting other elements into a structure from the Materials Project or the Crystallography Open Database and relaxing it with the learned potential PET-OMat"}, "values": {"electron_mass_mₑ": "over 50", "electron_masses_by_direction_mₑ": {"in the ab plane": "over 50", "along c": "over 50"}, "electron_density_of_states_mass_mₑ": 44, "effective_density_of_conduction_states_at_300_K_per_cm3": 7.4e+21, "conduction_bottom_at": "near k = (0.22, 0.17, 0.47)", "distance_to_the_next_conduction_band_of_its_spin_eV": 0.0, "hole_mass_mₑ": "over 50", "hole_masses_by_direction_mₑ": {"in the ab plane": "over 50", "along c": "over 50"}, "hole_density_of_states_mass_mₑ": 48, "effective_density_of_valence_states_at_300_K_per_cm3": 8.4e+21, "valence_top_at": "K", "distance_to_the_next_valence_band_of_its_spin_eV": 0.0}, "ground_state": {"method": "r²SCAN+rVV10", "program": "dft", "energy_above_hull_meV_per_atom": 25, "magnetic_order": "antiferromagnetic"}, "notes_on_the_results": {"notes": ["Electrons, whose edge lies at a point near k = (0.22, 0.17, 0.47): 260 mₑ in the ab plane and 280 along c, with a harmonic mean of 260. Their density-of-states mass, with all bands and valleys, is 44.4 mₑ. At the edge's own wavevector, the next band of its spin lies 0.02 eV higher. Among the states within 0.1 eV of the edge, that vertical distance falls to zero.", "The valence band comes within 0.02 eV of its top at a point near k = (0.22, 0.17, 0.47) too.", "Holes, whose edge lies at K: 1000 mₑ in the ab plane and 1100 along c, with a harmonic mean of 1100. Their band comes within 0.02 eV of that edge at a point near k = (0.22, 0.17, 0.47), where the gap counts as direct. Their density-of-states mass, with all bands and valleys, is 48.2 mₑ. At the edge's own wavevector, the next band of its spin lies 0.01 eV lower. Among the states within 0.1 eV of the edge, that vertical distance falls to zero.", "The gap of these bands, 1.98 eV, is well under HSE06's, 3.42, so their edges may be other states than the real ones, or have other shapes.", "The remaining notes are on the crystal's structure and ground state.", "The ground state leaves out spin–orbit coupling, which is strong on Ru, and can change or remove the moments, and with them the order and any gap."], "on_the_method": {"known_error": "We have no test on magnets or on bands as narrow as its electrons' and holes', whose masses depend strongly on the functional, and whose real carriers often hop as small polarons."}}, "run_times": {"this_property": ["r²SCAN+rVV10 single point with band energies, 5 runs (12 atoms, 180 k-points, spin-polarised): from 15 s (bands at 24 k-points) to 51 s (bands at 320 k-points) on 16 vCPUs, summing to 2.4 min.", "BoltzTraP2, band interpolation and Boltzmann transport (12 atoms, 10 bands, 24 irreducible k-points): 4 s on 4 vCPUs (AMD EPYC).", "Together these used 38 vCPU-minutes."]}}